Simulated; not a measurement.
{"formula": "La3Au4Si4", "space_group": "Immm", "property": "orbital make-up of the electronic states", "method": {"name": "r²SCAN, with Löwdin's projections of the states", "program": "our DFT code", "known_error": "In our tests on 61 crystals, our DFT code and VASP agreed within 0.05 eV on a centre and 1 point on a share nine times in ten, but another choice of orbitals often changes a share by 10 to 60% of itself, and typically moves a centre by 0.1 eV, or by 0.3 for an early metal's d and 0.7 for a metal's p."}, "notes": ["Our DFT code projects the states on free atoms' orbitals, made orthogonal by Löwdin's method, and our own script averages over energy, so counts and shares are approximate.", "A shell's centre is the mean energy of the middle 80% of its filled states, over all its element's atoms, and its marks are the means around their 10% and 90% points. Its count includes its share of the bonds, so a formally empty shell has one too.", "Energies are from the Fermi level, and states are counted down to −12 eV, or −17 for La 5d and Si 3p. A shell may have gaps between its marks, so its centre is a mean and needn't be a level. Weight in a distant band can pull a mark far out, and the centre too.", "Densities of states are of both spins, and are converged to about 5%, except beside narrow peaks and in dips. Those at the Fermi level are averaged over about 0.1 eV, so beside a steep edge they take in its tail.", "The rest of the states lies in shells that aren't named, such as most elements' outer s, or in no orbital, as between the atoms. Most metals' empty p shells aren't projected on, so their neighbours' counts and shares take in part of that weight.", "The d shell of La is wide enough to take in part of the neighbours' states, so its weight in the filled states and at the Fermi level can be too high.", "The f shell of La is empty in the free atom, so its count is mixed in from other states, and its weight in the filled states and at the Fermi level depends much on the projection.", "These states are calculated without spin–orbit coupling, which would split Au 5d."], "values": {"filled_shells": {"La 5d": {"electrons_per_atom": 2.2, "centre_eV": -2.5, "lower_mark_eV": -7.5, "upper_mark_eV": -0.3}, "La 4f": {"electrons_per_atom": 0.2, "centre_eV": -2.04, "lower_mark_eV": -5.9, "upper_mark_eV": -0.2}, "Au 5d": {"electrons_per_atom": 9.5, "centre_eV": -5.36, "lower_mark_eV": -6.6, "upper_mark_eV": -3.7}, "Si 3p": {"electrons_per_atom": 3.1, "centre_eV": -3.05, "lower_mark_eV": -6.6, "upper_mark_eV": -0.6}}, "states_at_the_fermi_level_per_eV_per_atom": 0.36, "mean_states_per_eV_per_atom_in_ranges_from_the_fermi_level": {"−1.5 to 0 eV": 0.56, "−0.3 to 0 eV": 0.42, "0 to 0.3 eV": 0.28, "0 to 1.5 eV": 0.32}, "shares_at_the_fermi_level_percent": {"La 5d": 48, "Si 3p": 25, "Au 5d": 9, "La 4f": 5, "the rest": 13}, "states_at_the_fermi_level_per_eV_per_atom_of_its_element": {"La 5d": 0.62, "La 4f": 0.065, "Au 5d": 0.088, "Si 3p": 0.25}}, "structure": {"cell": {"a": 4.329, "b": 4.364, "c": 25.173}, "sites": [["La", "2a", 0, 0, 0], ["La", "4j", 0.5, 0, 0.1489], ["Au", "4i", 0, 0, 0.2501], ["Au", "4j", 0.5, 0, 0.4046], ["Si", "4i", 0, 0, 0.4524], ["Si", "4j", 0.5, 0, 0.3066]], "relaxed_in": "r²SCAN", "starting_structure": "a calculated one, made by putting other elements into a structure from the Materials Project or the Crystallography Open Database and relaxing it with the learned potential PET-OMat"}, "ground_state": {"method": "r²SCAN", "program": "our DFT code", "energy_above_hull_meV_per_atom": 0, "magnetic_order": "none"}, "notes_on_the_results": {"notes": ["Within 1.5 eV of the Fermi level the density of states, per eV and atom and averaged over about 0.1 eV, is highest (0.66) at −1.45 eV. It stays above half of that from −2.93 to +0.03 eV, which reaches beyond those 1.5 eV. Within 1.5 eV of the Fermi level it is lowest (0.25) at +1.30 eV."]}, "run_times": {"this_property": ["Our DFT code, r²SCAN single point with density of states (11 atoms, 8×8×8 k-mesh, 16×16×16 k-mesh for the density of states): 60 s on 16 vCPUs (AMD EPYC)."]}}